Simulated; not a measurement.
{"formula": "Ba2As", "space_group": "Cmc2_1", "property": "relaxed structure and formation energy", "method": {"name": "r²SCAN+rVV10", "program": "dft", "known_error": "On compounds with a large volume per atom in our tests, it missed measured formation enthalpies by 0.06 eV per atom and volumes by 1.7% on average. Its competing phases and elements may have used any of our builds. Put on one zero, their energies agreed within 0.13 meV per atom in nine of ten, but about one magnetic run in fifty ended in another state."}, "notes": ["The hull is built from a list of measured and predicted phases of these elements, in the same method. Most of those were relaxed by a learned potential and then loosely by DFT, which in a few left the potential's cell as it was.", "A label such as Ba1 counts that element's sites, in the structure's order.", "The formation energy is relative to bcc Ba and grey As.", "Its gap is called direct or indirect in the zone of the magnetic cell, which is twice as large as the crystal's primitive cell and folds its bands.", "r²SCAN+rVV10 can choose the wrong magnetic order, or give one to a crystal that really has none."], "caution": "Some of these results are doubtful; see the notes after them.", "structure": {"cell": {"a": 4.577, "b": 14.354, "c": 7.5}, "sites": [["Ba", "4a", 0, 0.0046, 0], ["Ba", "4a", 0, 0.2738, 0.1776], ["As", "4a", 0, 0.3849, 0.7615]], "relaxed_in": "r²SCAN+rVV10", "before_relaxation": {"source": "a calculated one from the Alexandria database", "space_group": "Cmc2_1", "cell": {"a": 4.592, "b": 14.563, "c": 7.693}, "sites": [["Ba", "4a", 0, 0.0042, 0], ["Ba", "4a", 0, 0.2699, 0.1744], ["As", "4a", 0, 0.3852, 0.7665]]}}, "values": {"formation_energy_eV_per_atom": -1.095, "energy_above_hull_meV_per_atom": 50, "cohesive_energy_eV_per_atom": 3.6, "band_gap_eV": 0.31, "gap_is_direct": false, "least_direct_gap_eV": 0.41, "density_g_per_cm3": 4.71, "volume_Å3_per_atom": 41.06, "magnetic_order": "antiferromagnetic", "kind_of_order_is_decided_in_this_method": true, "net_moment_μB_per_formula_unit": 0.0, "dimensions_of_bonding": 3, "is_polar": true, "nearest_neighbours_Å": {"Ba–As": 3.29}, "neighbours": {"Ba1": "4 As (2 at 3.37 and 2 at 3.41 Å) [BaAs₄ square, angles 84 to 95°]", "Ba2": "3 As (2 at 3.29 and 1 at 3.50 Å) [BaAs₃, with angles of 88 and 119°]", "As": "7 Ba at 3.29 to 3.50 Å"}, "shortest_distances_of_other_pairs_Å": {"Ba–Ba": 3.75}, "lowest_mixture_of_other_formulas": [{"formula": "Ba5As3", "space_group": "P6_3/mcm", "share_of_atoms": 0.889, "formation_energy_eV_per_atom": -1.288, "structure_is_from": "the Materials Project"}, {"formula": "Ba", "share_of_atoms": 0.111}], "energy_above_that_mixture_meV_per_atom": 50}, "measured": ["Measured on Ba2As (I4/mmm): volume 38.07 Å³/atom (diffraction)."], "notes_on_the_results": {"notes": ["DFT reaches this structure both by itself and after a learned potential has taken the relaxation's first steps. No distortion of lower symmetry was looked for, except any that an order of spins or orbitals brings, so the crystal may be unstable against one.", "Through its 4 As, Ba1 shares edges with 6 Ba, and corners with 12 Ba (Ba–As–Ba 76 to 158°). Through its 3 As, Ba2 shares edges with 2 Ba, and corners with 14 Ba (Ba–As–Ba 76 to 158°).", "Another structure of this formula, one from the Materials Project in space group I4/mmm, lies 15 meV per atom above the crystal.", "In r²SCAN+rVV10, a gap as narrow as this crystal's is often half the real one, or less."]}, "run_times": {"relaxation_and_ground_state": ["The learned potential PET-MAD, first guess at the structure, which DFT may not use (6 atoms): 12 s on 4 vCPUs (AMD EPYC).", "r²SCAN+rVV10 single point, 6 runs (6 atoms): from 9 s (144 k-points, light settings) to 31 s (144 k-points, spin-polarised, light settings) on 4 vCPUs (Intel Xeon), summing to 2.1 min.", "r²SCAN+rVV10 single point, 5 runs (spin-polarised, light settings): from 10 s (6 atoms, 144 k-points) to 17 s (12 atoms, 72 k-points) on 16 vCPUs (Intel Xeon), summing to 60 s.", "r²SCAN+rVV10 relaxation, 7 runs: from 12 s (6 atoms, 72 k-points, spin-polarised, 5 steps) to 50 s (6 atoms, 160 k-points, spin-polarised, 8 steps) on 16 vCPUs, summing to 3.5 min.", "r²SCAN+rVV10 single point with band energies, 2 runs (12 atoms, 80 k-points, spin-polarised): 26 s (bands at 25 k-points) and 31 s (bands at 84 k-points) on 16 vCPUs.", "Together these used 97 vCPU-minutes."]}}